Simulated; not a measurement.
{"formula": "Eu(CH3ON)2(HCO2)3", "space_group": "C2", "property": "band gap", "method": {"name": "HSE06, without phonons or spin–orbit coupling", "program": "dft", "known_error": "We have no test on trivalent europium, whose empty 4f level may set the gap, and in our tests on three chalcogenides of divalent europium, whose gaps start from 4f levels, HSE06 was 1 to 1.5 eV narrower than the measured gap."}, "notes": ["HSE06 with spin–orbit coupling isn't set up here for magnets.", "Spin–orbit coupling, which is left out, splits a partly filled f shell, and may change this gap markedly.", "Coordinates of k are in the reciprocal axes of the conventional cell.", "The remaining notes are on the crystal's structure and ground state.", "r²SCAN puts Eu's filled 4f levels too high, which narrows the gap of a compound of divalent Eu or closes it, and its volume can be 5% too small. It also binds trivalent Eu too weakly, by about 0.6 eV for each Eu atom beyond its usual error, in our test against measurement.", "r²SCAN can choose the wrong magnetic order, or give one to a crystal that really has none."], "caution": "The crystal's structure or ground state is in some doubt; see the notes after the results.", "values": {"band_gap_eV": 3.16, "gap_type": "direct", "valence_top_at": "zone-boundary point k = (1, 0, −0.5)", "conduction_bottom_at": "zone-boundary point k = (1, 0, −0.5)", "least_direct_gap_eV": 3.16, "band_gap_with_spin_orbit_eV": null}, "structure": {"cell": {"a": 11.521, "b": 7.176, "c": 6.582, "beta": 108.89}, "sites": [["N", "4c", 0.1499, 0, 0.9699], ["H", "2a", 0, 0.5902, 0], ["H", "4c", 0.0132, 0.9682, 0.6871], ["H", "4c", 0.123, 0.1345, 0.9692], ["H", "4c", 0.1941, 0.1663, 0.3824], ["H", "4c", 0.2172, 0.9455, 0.0975], ["Eu", "2b", 0, 0.5179, 0.5], ["C", "2a", 0, 0.4378, 0], ["C", "4c", 0.0892, 0.8959, 0.8057], ["C", "4c", 0.2435, 0.2309, 0.5386], ["O", "4c", 0.0052, 0.3554, 0.8338], ["O", "4c", 0.1129, 0.7297, 0.7813], ["O", "4c", 0.1453, 0.6953, 0.3754], ["O", "4c", 0.182, 0.3367, 0.6182]], "relaxed_in": "r²SCAN", "starting_structure": "a measured one from the Crystallography Open Database"}, "ground_state": {"method": "r²SCAN", "program": "dft", "energy_above_hull_meV_per_atom": 128, "band_gap_eV": 0.63, "magnetic_order": "ferromagnetic", "kind_of_order_is_decided_in_this_method": false}, "notes_on_the_results": {"notes": ["Both edges belong to the majority spin.", "The conduction bands are as low at the zone-boundary point k = (1, 0, 0), to within 0.01 eV.", "The remaining notes are on the crystal's structure and ground state.", "Its Eu has a moment of about 6 μB, which marks it as trivalent, or nearly so. The real trivalent ion has no moment in its ground state, since its orbital moment, which is left out here, cancels its spin. r²SCAN also puts its one empty majority-spin 4f level at or just above the Fermi level, which closes any real gap or makes it far too narrow.", "The magnetic order is undecided, since the lowest states are too close to rank with confidence.", "The gap depends on the order: in r²SCAN and on the same k-points, another state, with opposed spins and no net moment, has a gap that is 0.06 eV wider."]}, "run_times": {"this_property": ["HSE06 single point with band energies (25 atoms, 30 k-points, bands at 5 k-points, spin-polarised): 62 s on 16 vCPUs (AMD EPYC)."]}}